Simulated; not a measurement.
{"formula": "EuBrCl", "space_group": "Pnma", "property": "refractive index and optical absorption", "method": {"name": "r²SCAN+rVV10 by independent particles, moved to HSE06's gap, without excitons, local fields, phonons or spin–orbit coupling", "program": "dft", "known_error": "We have no test on magnets, and in our tests on 54 other crystals with direct gaps over 1.2 eV, it missed the refractive index measured below the gap by 3% on average."}, "notes": ["The onsets share the error of HSE06's gap. In our tests on three rock-salt chalcogenides of divalent europium, HSE06's gap was 1 to 1.5 eV narrower than the measured one, and we have no test on its other compounds.", "The remaining notes are on the crystal's structure and ground state.", "r²SCAN can make the volume of a compound of divalent Eu 5% too small.", "r²SCAN puts europium's filled 4f states too high, so the real gap may be much wider than r²SCAN's.", "r²SCAN+rVV10 can choose the wrong magnetic order, or give one to a crystal that really has none."], "caution": "Some of these results are doubtful; see the notes after them.", "values": {"refractive_index_at_long_wavelengths": 1.91, "electronic_permittivity": 3.63, "refractive_index_at_589_nm": 1.95, "refractive_index_at_589_nm_by_polarisation": {"along a": 1.95, "along b": 1.96, "along c": 1.94}, "birefringence_at_long_wavelengths": 0.012, "birefringence_at_589_nm": 0.015, "abbe_number": 27, "onset_of_direct_absorption_at_1_per_μm_eV": 3.39, "onset_above_band_gap_eV": 0.13, "onset_of_direct_absorption_at_10_per_μm_eV": 4.44, "direct_absorption_at_589_nm_per_μm": 0, "efficiency_of_an_ideal_solar_cell_0.5_μm_thick_by_direct_absorption_percent": 1.7}, "structure": {"cell": {"a": 7.756, "b": 4.491, "c": 9.027}, "sites": [["Eu", "4c", 0.2328, 0.25, 0.126], ["Br", "4c", 0.4723, 0.25, 0.8319], ["Cl", "4c", 0.356, 0.25, 0.4338]], "relaxed_in": "r²SCAN+rVV10", "starting_structure": "a calculated one from the Materials Project"}, "ground_state": {"method": "r²SCAN+rVV10", "program": "dft", "energy_above_hull_meV_per_atom": 0, "magnetic_order": "ferromagnetic"}, "notes_on_the_results": {"notes": ["Every transition is moved up by 2.11 eV, which makes the least direct gap 3.27 eV, as in HSE06. The band gap in HSE06 is 3.25 eV, and without phonons nothing is absorbed between the two.", "The transition across r²SCAN+rVV10's least direct gap, at Γ, is weak: its Kane energy 2|p|²/m is 0.20 eV, as a mean over polarisations (0.18 along a, 0.28 along b and 0.15 along c). That is summed over the 22 transitions within about 0.03 eV of the lowest. No transition at that point up to 3.0 eV higher has a mean Kane energy of 1 eV.", "The polarisations' onsets lie close together: their spread, from where one reaches 1 per μm to where all do, is 0.07 eV.", "Up to 10 eV, the mean ε₂, smoothed by 0.1 eV, has a peak of 1.5 at 4.7 eV.", "The shift exceeds the gap that it corrects, so the strength of the absorption near the edge is uncertain. Where that absorption is strong, the index is uncertain too, even at long wavelengths. In a magnet one shift for all transitions is crude, and those within an ion's own shell, which colour many such crystals, are missing. r²SCAN+rVV10 misplaces the f levels of Eu, so the transitions from or to them are unreliable."]}, "run_times": {"this_property": ["HSE06 single point with band energies (12 atoms, 45 k-points, bands at 8 k-points, spin-polarised): 41 s on 16 vCPUs (AMD EPYC).", "r²SCAN+rVV10 single point with independent-particle optics (12 atoms, 160 k-points, 80-point k-mesh for the optics, 181 bands, k·p interpolation between the k-points, spin-polarised): 67 s on 16 vCPUs (AMD EPYC).", "r²SCAN+rVV10 single point with independent-particle optics (12 atoms, 160 k-points, 1 k-point for the optics, 67 empty bands, spin-polarised): 36 s on 16 vCPUs (AMD EPYC).", "Together these used 38 vCPU-minutes."]}}